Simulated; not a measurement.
{"formula": "BeF2", "space_group": "P6_222", "property": "band gap under pressure", "method": {"name": "r²SCAN, from cells of slightly less and more volume with the shape and atoms relaxed, at 0 K", "program": "dft", "known_error": "In our tests of r²SCAN on nine mostly stiff crystals without moments, the gap's dE/d ln V was on average 1.0 eV from the measured one and its dE/dP 7 meV per GPa, though a soft crystal's error per GPa can be many times that."}, "notes": ["The remaining notes are on the crystal's structure and ground state.", "A real form can lie above another if it is made at high pressure or temperature. DFT can also misrank two forms, as r²SCAN puts rutile above anatase, and hcp Co above bcc.", "The gap of a halide in r²SCAN is typically 25 to 35% too narrow, by our tests."], "caution": "Some of these results are doubtful; see the notes after them.", "structure": {"cell": {"a": 4.862, "c": 5.33}, "sites": [["Be", "3c", 0.5, 0, 0], ["F", "6j", 0.2093, 0.4186, 0.5]], "relaxed_in": "r²SCAN", "starting_structure": "a calculated one from the Materials Project"}, "values": {"gap_slope_with_pressure_meV_per_GPa": 37.6, "gap_slope_with_log_volume_eV": -2.66, "least_direct_gap_slope_with_log_volume_eV": -2.28, "hydrostatic_bulk_modulus_GPa": 70.7}, "measured": ["Measured on BeF2 (amorphous): bulk modulus 19 GPa (adiabatic)."], "ground_state": {"method": "r²SCAN", "program": "dft", "energy_above_hull_meV_per_atom": 10, "band_gap_eV": 8.96, "magnetic_order": "none"}, "notes_on_the_results": {"notes": ["With 2% less and more volume (steps of 0.02 in ln V), and the shape and atoms relaxed, the pressure changes by +1.46 and −1.37 GPa, which is a bulk modulus of 70.7 GPa. Each 1% of volume changes a by 0.37% and c by 0.26%.", "The r²SCAN gap changes by +53 meV when squeezed and by −54 meV when stretched, so dE/d ln V is −2.66 eV and dE/dP is 37.6 meV per GPa.", "The least direct gap changes by +45 meV when squeezed and by −46 meV when stretched, so its dE/d ln V is −2.28 eV and its dE/dP is 32.3 meV per GPa.", "A small strain leads to a lower energy, so the structure may be unstable, and these results are for it with its symmetry kept.", "The remaining notes are on the crystal's structure and ground state.", "The crystal lies 10 meV per atom above another structure of this formula, a measured one (COD 4324085) in space group P3_121."]}, "run_times": {"this_property": ["r²SCAN relaxation in a fixed cell, 5 runs (9 atoms, 448 k-points): from 7 s (1 step) to 12 s (2 steps) on 4 vCPUs (AMD EPYC), summing to 49 s.", "r²SCAN single point with band energies, 3 runs (9 atoms, 5×5×5 k-mesh, bands at 28 k-points): 6 to 7 s each on 4 vCPUs (AMD EPYC), summing to 19 s.", "Together these used 4.5 vCPU-minutes."]}}